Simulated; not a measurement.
{"formula": "BaZrO3", "space_group": "Pm-3m", "property": "relaxed structure and ground state", "method": {"name": "vdW-DF2", "program": "VASP 6.6.1", "in_general": "The crystal is relaxed with density functional theory in VASP, a plane-wave PAW code, using vdW-DF2, a nonlocal van der Waals functional, with spin. DFT starts from a learned potential's guess (PET-MAD or PET-OMat) where that lies near the starting structure, and from the starting structure too where the guess goes far. A few collinear magnetic orders are tried wherever a moment survives, and the relaxation keeps the starting symmetry unless such an order lowers it. All this is at 0 K, for perfectly ordered crystals, without zero-point energy, spin–orbit coupling or a Hubbard U. VASP gives the energies, forces and stresses, and our own optimiser moves the atoms and the cell, with the stress corrected for the finite cutoff."}, "values": {"volume_Å3_per_atom": 15.8, "density_g_per_cm3": 5.81, "formation_energy_eV_per_atom": -3.665, "band_gap_eV": 3.2, "least_direct_gap_eV": 3.46, "magnetic_order": "none"}, "structure": {"cell": {"a": 4.291}, "sites": [["Ba", "1a", 0, 0, 0], ["Zr", "1b", 0.5, 0.5, 0.5], ["O", "3c", 0, 0.5, 0.5]], "relaxed_in": "vdW-DF2", "starting_structure": "a measured one from the Crystallography Open Database", "before_relaxation": {"space_group": "Pm-3m", "cell": {"a": 4.191}, "sites": [["Ba", "1a", 0, 0, 0], ["Zr", "1b", 0.5, 0.5, 0.5], ["O", "3c", 0, 0.5, 0.5]]}}, "measured": ["Measured at an unlisted temperature: a = 4.191 Å (Levin et al., Journal of Solid State Chemistry 175, 170, 2003; COD 1532743). The relaxed volume is 7.3% larger."], "notes_on_the_results": {"notes": ["Relaxed BaZrO₃: space group Pm-3m, 5 atoms in the primitive cell, 15.80 Å³ per atom, 5.81 g/cm³", "Neighbours: Ba has 12 O at 3.03 Å [BaO₁₂ cuboctahedron]. Zr has 6 O at 2.15 Å [ZrO₆ octahedron]. O has 2 Zr at 2.15 Å (180° apart) and 4 Ba at 3.03 Å. The shortest Ba–Zr distance is 3.72 Å.", "Formation energy: −3.665 eV per atom, from bcc Ba (space group Im-3m), hcp Zr (space group P6_3/mmc) and O₂ molecules.", "Magnetism: no moments survive from a start with parallel spins.", "Band gap (vdW-DF2): 3.20 eV, indirect, from R to Γ. The least direct gap is 3.46 eV, at Γ."]}, "run_times": {"this_calculation": ["VASP, vdW-DF2 single point, 2 runs (5 atoms): 25 s (54 k-points, spin-polarised, light settings) and 26 s (256 k-points) on 16 vCPUs (AMD EPYC).", "The learned potential PET-OMat, finite-difference Hessian to precondition DFT's relaxation (5 atoms): 12 s on 4 vCPUs (AMD EPYC).", "VASP, vdW-DF2 relaxation (5 atoms, 54 k-points, 3 steps): 35 s on 16 vCPUs (AMD EPYC).", "VASP, vdW-DF2 single point with band energies (5 atoms, 108 k-points, bands at 52 k-points): 29 s on 16 vCPUs (AMD EPYC).", "Together these used 31 vCPU-minutes."]}}